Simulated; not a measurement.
{"formula": "La5Al2Sn", "space_group": "I4/mcm", "property": "a calculation that gave no result", "of": {"calculation": "magnetocrystalline anisotropy", "settings": {"functional": "r2SCAN", "self-consistent": false}}, "method": {"name": "magnetocrystalline anisotropy, for the crystal as relaxed in r²SCAN", "program": "dft"}, "notes": ["The remaining notes are on the crystal's structure and ground state.", "r²SCAN can give a metal moments that are too large, or that the real one lacks, and can choose the wrong order."], "structure": {"cell": {"a": 8.549, "c": 13.993}, "sites": [["La", "4c", 0, 0, 0], ["La", "16l", 0.1729, 0.6729, 0.1487], ["Al", "8h", 0.3842, 0.8842, 0], ["Sn", "4a", 0, 0, 0.25]], "relaxed_in": "r²SCAN", "starting_structure": "a calculated one from the Alexandria database"}, "ground_state": {"method": "r²SCAN", "program": "dft", "energy_above_hull_meV_per_atom": 5, "magnetic_order": "ferromagnetic"}, "notes_on_the_results": {"notes": ["The anisotropy is not settled, since the spins' response to spin–orbit coupling could not be solved."]}, "run_times": {"this_calculation": ["r²SCAN single point with force-theorem magnetic anisotropy, stopped by an error, 2 runs (16 atoms, 75 k-points, spin-polarised): 75 s to 2.3 min each on 16 vCPUs (AMD EPYC)."]}}